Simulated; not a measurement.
{"formula": "BP", "space_group": "F-43m", "property": "a dopant's or impurity's charge states, levels and formation energy", "of": {"defect": "Ag on B's site"}, "series": ["Guests on B's site in BP (F-43m)", "Ag on B's site in different crystals"], "results": {"r²SCAN": {"method": {"name": "r²SCAN supercell at one k-point, searched from several starting structures in PBEsol, corrected for its size, and set against HSE06's band edges, with the energies of the states that are stable or nearly so from a larger supercell of 128 atoms at four k-points", "program": "VASP 6.6.1 for the supercells and the alignment of the band edges, and our DFT code for the host's permittivities, gap in HSE06 and competing phases, with our own scripts for the search, the relaxations and the size correction", "known_error": "As it's run here, against 33 measured levels of 4d and 5d metals on a site (21 in Si or Ge), this method was 0.18 eV off on average, or 14% of the gap (35% at worst), and mostly too high, where guessing mid-gap is 26% off. Any that it didn't find in the gap (5) count as at its edge. That passed our mark. The tests of the method as it's run here weren't blind: the calculation, and our rules for which values count, were refined after results on those cases had been seen, though nothing was fitted to them. Formation energies were checked only for 8 interstitial 3d metals in Si, and were 0.43 eV (16%) from measured ones on average, and mostly too low.", "formation_energies": "They are VASP's, all lowered by 0.01 eV, which is our DFT code's difference from it on single points at a charge of 0, each with its own elements. That is because VASP's PAW files here are lighter."}, "values": {"host_band_gap_in_HSE06_eV": 1.96, "stable_charges": [1, 0, -1], "further_charges_may_be_stable": true, "transition_levels": [{"charges": "+1/0", "above_valence_band_eV": 0.68, "below_conduction_band_eV": 1.28}, {"charges": "0/-1", "above_valence_band_eV": 1.23, "below_conduction_band_eV": 0.74}], "formation_energy_with_fermi_level_at_valence_band_top_eV": {"+1": 4.08, "0": 4.77, "-1": 5.99, "-2": 8.3}, "formation_energy_with_fermi_level_in_mid_gap_eV": 4.77, "growth_for_these_energies": {"favours_the_defect": "most", "chemical_potentials_from_elements_at_0_K_eV": {"Ag": 0.0, "B": -0.89}, "in_equilibrium_with": ["elemental Ag", "solid Ag₃P₁₁ from the Materials Project"]}, "unpaired_electrons": {"+1": 1, "0": 0, "-1": 1}, "capture_of_a_carrier": {"check_of_the_relaxation_energy": {"method": "r²SCAN in VASP, on its own structures, corrected for each cell's size", "in_the_first_supercell_at_one_k_point_eV": 0.09, "in_128_atoms_with_four_k_points_eV": 0.06, "note": "With those four the defect's level is a partly filled band, which can hide a real Jahn–Teller distortion, so that cell's value may itself be too low."}, "charge_before": -1, "captures": "hole", "zero_phonon_line_eV": 1.22, "relaxation_energy_eV": 0.09, "mean_phonon_energy_meV": 83, "huang_rhys_factor": 1.0, "classical_barrier_to_nonradiative_capture_eV": 3.82, "emission_peak_if_radiative_eV": 1.14, "emission_width_at_300_K_eV": 0.21}}, "bader_charges": {"method": "Bader's partition of r²SCAN's density in our DFT code, on VASP's structures and spins, in units of e. They are usually much smaller than formal charges.", "by_the_cell's_charge": {"+2": {"guest": 0.11, "atom_that_it_replaces": 0.67, "nearest_neighbours": [{"element": "P", "count": 4, "mean_charge": -0.72, "in_the_perfect_crystal": -0.67}]}, "+1": {"guest": 0.04, "atom_that_it_replaces": 0.67, "nearest_neighbours": [{"element": "P", "count": 4, "mean_charge": -0.73, "in_the_perfect_crystal": -0.67}]}, "0": {"guest": -0.03, "atom_that_it_replaces": 0.67, "nearest_neighbours": [{"element": "P", "count": 4, "mean_charge": -0.72, "in_the_perfect_crystal": -0.67}]}, "−1": {"guest": -0.06, "atom_that_it_replaces": 0.67, "nearest_neighbours": [{"element": "P", "count": 4, "mean_charge": -0.72, "in_the_perfect_crystal": -0.67}]}}}, "second_code": {"method": "Our DFT code repeated the stable states in r²SCAN as single points on VASP's structures and spins, with its own PAW files and its own energies of the elements. It then searched each for a lower electronic state, with the spin free and the atoms held. The structures, the band edges, any change in a larger supercell and any hydrogen-like estimate are taken from the first calculation, so those aren't checked.", "levels_above_valence_band": {"(+1/0)": {"VASP_eV": 0.68, "dft_eV": 0.68, "difference_as_percent_of_the_gap": -0.1}, "(0/−1)": {"VASP_eV": 1.23, "dft_eV": 1.22, "difference_as_percent_of_the_gap": -0.4}}, "formation_energy_from_the_elements_in_mid_gap": {"VASP_eV": 5.66, "dft_eV": 5.66, "difference_as_percent": -0.1}, "search_by_charge": {"+2": "It found no state more than 0.05 eV lower.", "+1": "It found no state more than 0.05 eV lower.", "0": "It found no state more than 0.05 eV lower.", "−1": "It found no state more than 0.05 eV lower."}}, "g0w0": {"method": "Our DFT code ran G₀W₀ from r²SCAN, without spin–orbit coupling, on the host's own cell, with a k-mesh of 5×5×5, and on the defect's closed shells, with the supercell's 54 sites and one k-point. A closed shell's quasiparticle gives the level with the atoms held, and our own code corrects that for the cell's size, taking its charge as a point. VASP's energy of the relaxation that follows is added where an electron leaves, and subtracted where one arrives. A level that takes several electrons at once is the mean of its steps. These levels weren't converged in the cell's size or checked against measurements, and a d or f level can depend strongly on the functional from which G₀W₀ starts.", "host's_gap_eV": 2.15, "levels": {"(+1/0)": {"r²SCAN's_level_as_percent_of_HSE06's_gap": 35, "G₀W₀'s_level_above_its_valence_band_eV": 0.71, "as_percent_of_its_gap": 33, "steps": [{"from_charge": 0, "to_charge": 1, "G₀W₀'s_level_with_the_atoms_held_eV": 0.61, "r²SCAN's_relaxation_energy_eV": 0.1}]}, "(0/−1)": {"r²SCAN's_level_as_percent_of_HSE06's_gap": 62, "G₀W₀'s_level_above_its_valence_band_eV": 1.19, "as_percent_of_its_gap": 55, "steps": [{"from_charge": 0, "to_charge": -1, "G₀W₀'s_level_with_the_atoms_held_eV": 1.55, "r²SCAN's_relaxation_energy_eV": 0.1, "change_in_a_larger_supercell_eV": -0.26}]}}}}, "HSE06": {"method": {"name": "HSE06 supercell at one k-point, with the atoms relaxed from where r²SCAN left them after a search in PBEsol, and corrected for its size, with r²SCAN's changes of energy in a larger supercell of 128 atoms at four k-points", "program": "Our DFT code, after the semilocal runs in VASP 6.6.1, with our own scripts for the search, the relaxations and the size correction", "known_error": "As it's run here, against 33 measured levels of 4d and 5d metals on a site (21 in Si or Ge), this method was 0.12 eV off on average, or 10% of the gap (32% at worst), and mostly too high, where guessing mid-gap is 26% off. Any that it didn't find in the gap (6) count as at its edge. That passed our mark. The tests of the method as it's run here weren't blind: the calculation, and our rules for which values count, were refined after results on those cases had been seen, though nothing was fitted to them."}, "values": {"host_band_gap_eV": 1.96, "stable_charges": [1, 0, -1], "transition_levels": [{"charges": "+1/0", "above_valence_band_eV": 0.53, "below_conduction_band_eV": 1.43}, {"charges": "0/-1", "above_valence_band_eV": 1.06, "below_conduction_band_eV": 0.9}], "capture_of_a_carrier": {"check_of_the_relaxation_energy": {"method": "r²SCAN in VASP, on its own structures, corrected for each cell's size", "in_the_first_supercell_at_one_k_point_eV": 0.09, "in_128_atoms_with_four_k_points_eV": 0.06, "note": "With those four the defect's level is a partly filled band, which can hide a real Jahn–Teller distortion, so that cell's value may itself be too low."}, "charge_before": -1, "captures": "hole", "zero_phonon_line_eV": 1.06, "relaxation_energy_eV": 0.1, "mean_phonon_energy_meV": 81, "huang_rhys_factor": 1.3, "classical_barrier_to_nonradiative_capture_eV": 2.2, "emission_peak_if_radiative_eV": 0.95, "emission_width_at_300_K_eV": 0.23}}}, "DD-RSH-CAM": {"method": {"name": "DD-RSH-CAM supercell at one k-point, with the atoms relaxed from where r²SCAN left them after a search in PBEsol, and corrected for its size, with r²SCAN's changes of energy in a larger supercell of 128 atoms at four k-points", "program": "Our DFT code, after the semilocal runs in VASP 6.6.1, with our own scripts for the search, the relaxations and the size correction", "known_error": "As it's run here, against 31 measured levels of 4d and 5d metals on a site (21 in Si or Ge), this method was 0.17 eV off on average, or 13% of the gap (32% at worst), and mostly too high, where guessing mid-gap is 25% off. Any that it didn't find in the gap (6) count as at its edge. That passed our mark. It gave no value for 2 more. The tests of the method as it's run here weren't blind: the calculation, and our rules for which values count, were refined after results on those cases had been seen, though nothing was fitted to them."}, "values": {"host_band_gap_eV": 1.95, "stable_charges": [2, 1, 0, -1], "transition_levels": [{"charges": "+2/+1", "above_valence_band_eV": 0.06, "below_conduction_band_eV": 1.89}, {"charges": "+1/0", "above_valence_band_eV": 0.61, "below_conduction_band_eV": 1.34}, {"charges": "0/-1", "above_valence_band_eV": 1.12, "below_conduction_band_eV": 0.83}], "capture_of_a_carrier": {"check_of_the_relaxation_energy": {"method": "r²SCAN in VASP, on its own structures, corrected for each cell's size", "in_the_first_supercell_at_one_k_point_eV": 0.09, "in_128_atoms_with_four_k_points_eV": 0.06, "note": "With those four the defect's level is a partly filled band, which can hide a real Jahn–Teller distortion, so that cell's value may itself be too low."}, "charge_before": -1, "captures": "hole", "zero_phonon_line_eV": 1.12, "relaxation_energy_eV": 0.1, "mean_phonon_energy_meV": 86, "huang_rhys_factor": 1.1, "classical_barrier_to_nonradiative_capture_eV": 2.73, "emission_peak_if_radiative_eV": 1.02, "emission_width_at_300_K_eV": 0.22}}}}, "agreement": "The functionals r²SCAN, HSE06 and DD-RSH-CAM agree that this defect can turn positive (a donor level) or negative (an acceptor level), but not on its charges: in r²SCAN and HSE06 it is stable at a charge of +1, 0 and −1; in DD-RSH-CAM at +2, +1, 0 and −1. A level counts here however deep it is, and needn't dope the crystal. In r²SCAN a state at a disputed charge isn't counted, so that difference may not be real. Further charges may be stable in r²SCAN. Of the levels that can be compared, (0/−1) differs most: r²SCAN, HSE06 and DD-RSH-CAM put it 63%, 54% and 57% of the way up their gaps, and differ by 9% of the gap. These results aren't independent: the hybrids start from r²SCAN's structures and spins, or from each other's, and try no other charge, and r²SCAN takes HSE06's band edges.", "formation_energy_from_the_elements_in_mid_gap": {"about": "The guest comes from its element at 0 K, and any atom that it replaces returns to its own, so no compound limits their chemical potentials. The Fermi level is in the middle of HSE06's gap, and each method has its own lowest charge there. The elements have r²SCAN's structures and magnetic orders in each method, but for weak moments and moves worth under 0.05 eV, and any change that r²SCAN found in a larger supercell is added in each. Unless it's noted otherwise, the r²SCAN and rev-vdW-DF2 values are VASP's, shifted by our DFT code's difference from it on single points in r²SCAN. The HSE06 value comes from the same code and supercells as its levels, with no dispersion forces. The rev-vdW-DF2 value comes from single points in VASP on r²SCAN's structures and spins, at each charge within 0.5 eV of the lowest in r²SCAN. HSE06's and rev-vdW-DF2's formation energies haven't been checked against measurements.", "r²SCAN": {"program": "VASP, shifted towards our DFT code", "charge": 0, "energy_eV": 5.66}, "HSE06": {"program": "our DFT code", "charge": 0, "energy_eV": 5.87, "by_charge_with_fermi_level_at_valence_band_top_eV": {"+1": 5.33, "0": 5.87, "−1": 6.93}}, "rev-vdW-DF2": {"program": "VASP, shifted towards our DFT code", "charge": 0, "energy_eV": 5.4}, "agreement": {"on_the_sign": "they agree", "spread_eV": 0.47, "spread_as_percent_of_the_mean_size": 8}}, "explaining_quantities": {"about": "These are for the first supercell, and the charges that came out stable, except those whose energy is only an estimate. Each functional relaxes from the last one's structure, and stops once it's predicted to gain under 8 meV more (16 in r²SCAN, after its first step), so distances may be a few hundredths of an Å off its own minimum, or still the last one's. One k-point can split bonds that should be equal, by as much as 6% for a soft centre in a narrow gap, and so a splitting of that size doesn't show a real distortion. A guest's move off its site may be false too. Orbitals are Kohn–Sham ones at the supercell's one k-point, which misses the band edges, and count from that functional's own valence-band top with no correction for the cell's charge, so they aren't transition levels. The nearest atoms needn't all be bonded.", "host_band_edges_on_r²SCAN's_structure_with_the_mean_potentials_aligned": {"r²SCAN": {"valence_band_top_eV": 0.0, "conduction_band_bottom_eV": 1.44}, "HSE06": {"valence_band_top_eV": -0.38, "conduction_band_bottom_eV": 1.58}}, "host_static_permittivity_in_r²SCAN_principal_values": [8.8, 8.8, 8.8], "r²SCAN": {"moments_and_shares": "within VASP's atomic spheres", "nearest_atoms_of_the_replaced_atom_Å": {"P": [1.96, 1.96, 1.97, 1.97]}, "by_charge": {"+2": {"is_settled": false, "no_atom_moved_in_this_functional": true, "nearest_atoms_Å": {"P": [2.24, 2.24, 2.34, 2.34]}, "guest_off_its_site_Å": 0.23, "largest_move_of_a_host_atom_Å": 0.4, "the_cell's_moment_μB": 0, "highest_filled_orbital": {"eV": -0.41, "percent_on_the_guest": 20}, "lowest_empty_orbital": {"eV": 0.39, "percent_on_the_guest": 24}}, "+1": {"no_atom_moved_in_this_functional": true, "nearest_atoms_Å": {"P": [2.24, 2.24, 2.29, 2.29]}, "guest_off_its_site_Å": 0.16, "largest_move_of_a_host_atom_Å": 0.36, "the_cell's_moment_μB": 1, "moment_on_the_guest_μB": 0.15, "highest_filled_orbital": {"eV": 0.25, "percent_on_the_guest": 24}, "lowest_empty_orbital": {"eV": 0.57, "percent_on_the_guest": 25}}, "0": {"no_atom_moved_in_this_functional": true, "nearest_atoms_Å": {"P": [2.23, 2.23, 2.26, 2.26]}, "guest_off_its_site_Å": 0.13, "largest_move_of_a_host_atom_Å": 0.33, "the_cell's_moment_μB": 0, "highest_filled_orbital": {"eV": 0.46, "percent_on_the_guest": 26}, "lowest_empty_orbital": {"eV": 0.97, "percent_on_the_guest": 23}}, "-1": {"no_atom_moved_in_this_functional": true, "nearest_atoms_Å": {"P": [2.22, 2.22, 2.26, 2.26]}, "guest_off_its_site_Å": 0.12, "largest_move_of_a_host_atom_Å": 0.32, "the_cell's_moment_μB": 1, "moment_on_the_guest_μB": 0.16, "highest_filled_orbital": {"eV": 0.88, "percent_on_the_guest": 24}, "lowest_empty_orbital": {"eV": 1.36, "percent_on_the_guest": 26}}}}, "HSE06": {"moments_and_shares": "Hirshfeld's and Voronoi's, in our DFT code", "nearest_atoms_of_the_replaced_atom_Å": {"P": [1.96, 1.96, 1.97, 1.97]}, "by_charge": {"+1": {"nearest_atoms_Å": {"P": [2.25, 2.25, 2.31, 2.31]}, "guest_off_its_site_Å": 0.15, "largest_move_of_a_host_atom_Å": 0.37, "the_cell's_moment_μB": 1, "moment_on_the_guest_μB": 0.18, "highest_filled_orbital": {"eV": 0.28, "percent_on_the_guest": 15}, "lowest_empty_orbital": {"eV": 1.04, "percent_on_the_guest": 16}}, "0": {"nearest_atoms_Å": {"P": [2.24, 2.24, 2.26, 2.26]}, "guest_off_its_site_Å": 0.11, "largest_move_of_a_host_atom_Å": 0.33, "the_cell's_moment_μB": 0, "highest_filled_orbital": {"eV": 0.45, "percent_on_the_guest": 16}, "lowest_empty_orbital": {"eV": 1.44, "percent_on_the_guest": 16}}, "-1": {"no_atom_moved_in_this_functional": true, "nearest_atoms_Å": {"P": [2.22, 2.22, 2.26, 2.26]}, "guest_off_its_site_Å": 0.12, "largest_move_of_a_host_atom_Å": 0.32, "the_cell's_moment_μB": 1, "moment_on_the_guest_μB": 0.19, "highest_filled_orbital": {"eV": 0.83, "percent_on_the_guest": 16}, "lowest_empty_orbital": {"eV": 1.83, "percent_on_the_guest": 17}}}}, "DD-RSH-CAM": {"moments_and_shares": "Hirshfeld's and Voronoi's, in our DFT code", "nearest_atoms_of_the_replaced_atom_Å": {"P": [1.96, 1.96, 1.97, 1.97]}, "by_charge": {"+2": {"nearest_atoms_Å": {"P": [2.25, 2.26, 2.37, 2.37]}, "guest_off_its_site_Å": 0.23, "largest_move_of_a_host_atom_Å": 0.42, "the_cell's_moment_μB": 0, "highest_filled_orbital": {"eV": -0.34, "percent_on_the_guest": 12}, "lowest_empty_orbital": {"eV": 1.01, "percent_on_the_guest": 14}}, "+1": {"nearest_atoms_Å": {"P": [2.26, 2.26, 2.32, 2.32]}, "guest_off_its_site_Å": 0.15, "largest_move_of_a_host_atom_Å": 0.38, "the_cell's_moment_μB": 1, "moment_on_the_guest_μB": 0.17, "highest_filled_orbital": {"eV": 0.32, "percent_on_the_guest": 14}, "lowest_empty_orbital": {"eV": 1.17, "percent_on_the_guest": 15}}, "0": {"nearest_atoms_Å": {"P": [2.25, 2.25, 2.27, 2.27]}, "guest_off_its_site_Å": 0.11, "largest_move_of_a_host_atom_Å": 0.34, "the_cell's_moment_μB": 0, "highest_filled_orbital": {"eV": 0.49, "percent_on_the_guest": 15}, "lowest_empty_orbital": {"eV": 1.56, "percent_on_the_guest": 14}}, "-1": {"nearest_atoms_Å": {"P": [2.24, 2.24, 2.26, 2.27]}, "guest_off_its_site_Å": 0.11, "largest_move_of_a_host_atom_Å": 0.33, "the_cell's_moment_μB": 1, "moment_on_the_guest_μB": 0.18, "highest_filled_orbital": {"eV": 0.85, "percent_on_the_guest": 14}, "lowest_empty_orbital": {"eV": 1.93, "percent_on_the_guest": 16}}}}}, "structure": {"host": {"relaxed_in": "r²SCAN", "relaxed_by": "our DFT code", "cell": {"a": 4.536}, "sites": [["B", "4a", 0, 0, 0], ["P", "4c", 0.25, 0.25, 0.25]], "starting_structure": "a measured one from the Crystallography Open Database"}, "defect_in_r²SCAN": {"supercell_vectors_Å": [[-6.804, 0.0, 6.804], [0.0, 6.804, 6.804], [-6.804, 6.804, 0.0]], "the_16_nearest_atoms_from_the_guest_by_charge_Å": {"+2, not settled": [["P", -1.4, 1.41, -1.04], ["P", 1.4, -1.41, -1.04], ["P", -1.27, -1.28, 1.49], ["P", 1.28, 1.28, 1.49], ["B", -2.3, 0.0, -2.05], ["B", 2.3, 0.0, -2.05], ["B", 0.01, -2.3, -2.06], ["B", -0.01, 2.31, -2.06], ["B", -2.28, -2.28, 0.17], ["B", 2.28, 2.28, 0.17], ["B", -2.33, 2.33, 0.27], ["B", 2.33, -2.33, 0.27], ["B", -2.27, 0.03, 2.48], ["B", 2.27, -0.02, 2.48], ["B", 0.02, -2.27, 2.48], ["B", -0.02, 2.28, 2.48]], "+1": [["P", 1.36, -1.37, -1.14], ["P", -1.36, 1.37, -1.14], ["P", 1.26, 1.26, 1.45], ["P", -1.26, -1.26, 1.45], ["B", -2.3, 0.0, -2.15], ["B", 2.3, 0.0, -2.15], ["B", 0.01, -2.3, -2.15], ["B", -0.01, 2.3, -2.15], ["B", 2.27, 2.27, 0.12], ["B", -2.27, -2.27, 0.12], ["B", -2.31, 2.31, 0.16], ["B", 2.31, -2.31, 0.16], ["B", -2.28, 0.02, 2.43], ["B", 2.28, -0.02, 2.43], ["B", -0.02, 2.28, 2.43], ["B", 0.02, -2.28, 2.43]], "0": [["P", 1.32, -1.34, -1.19], ["P", -1.32, 1.34, -1.19], ["P", 1.22, 1.24, 1.44], ["P", -1.22, -1.24, 1.44], ["B", 2.3, -0.01, -2.19], ["B", -2.3, 0.01, -2.19], ["B", -0.01, 2.3, -2.19], ["B", 2.24, 2.25, 0.11], ["B", 0.01, -2.31, -2.19], ["B", -2.25, -2.25, 0.11], ["B", -2.3, 2.3, 0.11], ["B", 2.29, -2.3, 0.11], ["B", 2.27, -0.01, 2.42], ["B", -2.28, 0.01, 2.42], ["B", -0.02, 2.28, 2.42], ["B", 0.01, -2.29, 2.42]], "-1": [["P", 1.31, -1.34, -1.19], ["P", -1.33, 1.32, -1.19], ["P", 1.23, 1.25, 1.42], ["P", -1.24, -1.25, 1.41], ["B", 2.29, -0.02, -2.18], ["B", -0.02, 2.3, -2.18], ["B", -2.31, 0.01, -2.18], ["B", 0.01, -2.31, -2.18], ["B", 2.27, 2.27, 0.12], ["B", -2.28, -2.28, 0.12], ["B", 2.29, -2.3, 0.11], ["B", -2.3, 2.29, 0.11], ["B", 2.27, -0.01, 2.42], ["B", -0.01, 2.28, 2.42], ["B", -2.29, 0.0, 2.41], ["B", 0.0, -2.29, 2.42]]}}}, "notes": {"on all the methods": ["Charges from +2 to −4 were calculated, in a supercell of 54 atoms whose images lie 9.6 Å apart. There, at one mean-value k-point, away from Γ, VASP relaxed 43 defect structures with PBEsol, and then, with r²SCAN, the best at each charge that the defect held. A relaxation stops, often at its first step in the second functional, once it is predicted to gain under 4 meV more in the first or 8 meV in the second (16 after its first step), and that gain is counted. One that runs out of steps may have up to 50 meV left. The size correction (after Kumagai and Oba) uses a static permittivity of 8.8. Of the structures in PBEsol, 20 began from random distortions, at charges of +2, +1, 0, −1 and −2. Where PBEsol left other forms near the best there, the lowest few were relaxed in r²SCAN too. That stage found no clearly lower state that is counted.", "Only the nearest neighbours are listed, so longer bonds may be left out.", "Every value leaves out spin–orbit coupling, which in r²SCAN hardly changes the host's gap.", "The host was relaxed with its symmetry kept. On a coarser k-mesh that both codes took, VASP's gap with the supercell's PAW files differs from our DFT code's in HSE06 by −0.009 eV (−0.5%), and in DD-RSH-CAM by +0.012 eV (+0.6%).", "DD-RSH-CAM's share of exact exchange comes from the electronic permittivity in r²SCAN, and wasn't made self-consistent. Fitted to the screening in the random-phase approximation on r²SCAN's bands, its inverse range is 1.42 Å⁻¹.", "The search can still miss a lower structure. In 91 settled defects of a random sample, twelve further random starting structures at each charge that they held lowered the least energy at some Fermi level by over 0.1 eV in 11, in r²SCAN's first supercell. The median of those falls was 0.4 eV (17% of the gap), and the largest 1.9 eV. Counting unstable charges too, 27 of 424 states fell by over 0.1 eV. This record's values include no such further random structures.", "To scale any error here, 0.1 eV is 5.1% of this crystal's gap in HSE06. The tests and other runs of ours that the methods' notes cite mostly used earlier builds of the programs."], "on r²SCAN": ["Aligned by the mean electrostatic potential, HSE06's valence-band top lies 0.38 eV below r²SCAN's, and its conduction-band bottom 0.14 eV above r²SCAN's, whose gap is 1.44 eV with the supercell's settings. Unless it is said below, a deep level stays put while those edges move, so its depth changes by that edge's shift.", "With r²SCAN, VASP also relaxed the states that are stable or nearly so in a larger supercell, of 128 atoms whose images lie 12.8 Å apart, and corrected them likewise. That changed their energies by +0.08 eV at +2, +0.08 eV at +1, +0.08 eV at 0 and −0.18 eV at −1. In that cell they and the perfect crystal were last relaxed with four k-points in place of one, which by itself changed their energies by up to 0.08 eV. The results include those changes, while the structures and the relaxation that follows a capture are the first cell's. Any other charge takes the change of the nearest one that was repeated. Counting from the valence-band top, the first cell alone gave (+2/+1) at 0.10 eV; (+1/0) at 0.68 eV; (0/−1) at 1.49 eV. Not all of that is settled. A still larger cell might move (0/−1) by up to as much again, either way.", "It isn't clear whether one of its orbitals shifts with a band edge from r²SCAN to HSE06, which leaves its level (+2/+1) unsettled.", "At a charge of −1, with one unpaired electron and 65% of the atoms' spin on one Ag and two P, it has 4 P at 2.22 to 2.26 Å, where B had 4 P at 1.96 Å. At a charge of 0, it has 4 P at 2.23 to 2.26 Å, where B had 4 P at 1.96 Å. At a charge of +1, with one unpaired electron and 65% of the atoms' spin on one Ag and four P, it has 4 P at 2.24 to 2.29 Å, where B had 4 P at 1.96 Å. At a charge of +2, it has 4 P at 2.24 to 2.34 Å, where B had 4 P at 1.96 Å.", "At a charge of −1 the defect can capture a hole from the valence-band top, which frees 1.22 eV. The atoms then move, by 0.4 amu^½ Å in mass-weighted distance, and give 0.09 eV to phonons, so the emission peaks at 1.14 eV. By the forces that set off that motion, the phonons' mean energy is 83 meV, and so the Huang–Rhys factor is 1.0. That makes the band 0.20 eV wide at half its height in the cold, and 0.21 eV at 300 K. The two states' parabolas cross 3.8 eV up, which is the classical barrier to capture without light. Any error in HSE06's gap passes into these energies. Stiff modes rule the phonons' mean energy, so the Huang–Rhys factor is a lower bound. This isn't the light of a transition within Ag's own d or f shells, which wasn't calculated. In our tests of an earlier version of this method in GaN, emission peaks were 0.15 to 0.9 eV too low, or 4 to 26% of its gap.", "Where Ag has a partly filled d or f shell, its levels are less sure, since r²SCAN misplaces such a shell.", "The energy at a charge of +2 turns on whether one of its orbitals shifts with a band edge from r²SCAN to HSE06, so neither that nor its levels are settled. Whether a charge more positive than +1 is stable isn't known, since that turns on an energy that this method can't give.", "These numbers aren't settled, and are only for information. With the Fermi level at the valence-band top, the formation energy came out at 3.98 eV at a charge of +2. Counted from the valence-band top, the runs put the level (+2/+1) at 0.10 eV.", "The supercell's shape and volume were held, and the strain around this Ag reaches its images, so the formation energies may be too high or too low.", "The chemical potentials rest on energies at 0 K in r²SCAN, by our DFT code, of the elements, the host and any competing phases, each relaxed within its symmetry and searched for lower magnetic states in small cells. Those phases were picked from lists of known and predicted crystals by earlier calculations and learned potentials' estimates, so one may have been missed. Unmeasured cells that seem to be only the host with a little of the guest weren't counted."], "on HSE06": ["Our DFT code then relaxed the perfect cell and seven of the defect's structures in HSE06, on the same lattice. The perfect cell's atoms hardly moved. The valence-band top is the perfect cell's highest level, moved by HSE06's step from its k-point to the true top, and the gap of 2.0 eV is HSE06's by our DFT code.", "At each structure's end our DFT code searched for a lower electronic state, with the net spin free. The atoms were held in that search, so it can miss a state that is lower only once they have moved. For the states that count it found none more than 0.03 eV lower.", "With r²SCAN, VASP also relaxed the states that are stable or nearly so in a larger supercell, of 128 atoms whose images lie 12.8 Å apart, and corrected them likewise. That changed their energies by +0.08 eV at +2, +0.08 eV at +1, +0.08 eV at 0 and −0.18 eV at −1. In that cell they and the perfect crystal were last relaxed with four k-points in place of one, which by itself changed their energies by up to 0.08 eV. HSE06 wasn't run in that cell, and its energies at those charges are given the same changes. A still larger cell might move a level by up to as much again, either way. Any other charge takes the change of the nearest one that was repeated.", "As the Fermi level rises through the gap, the defect's charge goes from +1 to 0, then −1. (+1/0) lies 0.53 eV above the valence-band top and 1.43 eV below the conduction-band bottom. (0/−1) lies 1.06 eV above the valence-band top and 0.90 eV below the conduction-band bottom.", "Counting from the valence-band top, the study from r²SCAN's energies, in the same gap, has (+2/+1) at 0.10 eV; (+1/0) at 0.68 eV; (0/−1) at 1.22 eV. Not all of that study's levels are settled.", "At a charge of −1, with one unpaired electron and 56% of the atoms' spin on one Ag and two P, it has 4 P at 2.22 to 2.26 Å, where B had 4 P at 1.96 Å. At a charge of 0, it has 4 P at 2.25 Å, where B had 4 P at 1.96 Å. At a charge of +1, with one unpaired electron and 58% of the atoms' spin on one Ag and four P, it has 4 P at 2.25 to 2.31 Å, where B had 4 P at 1.96 Å.", "The defect's own relaxation in HSE06 gained 0.01 eV at +2, 0.00 eV at +1, 0.00 eV at 0, 0.00 eV at −1 and 0.00 eV at −2.", "At a charge of −1 the defect can capture a hole from the valence-band top, which frees 1.06 eV. The atoms then move, by 0.5 amu^½ Å in mass-weighted distance, and give 0.10 eV to phonons, so the emission peaks at 0.95 eV. By the forces that set off that motion, the phonons' mean energy is 81 meV, and so the Huang–Rhys factor is 1.3. That makes the band 0.22 eV wide at half its height in the cold, and 0.23 eV at 300 K. The two states' parabolas cross 2.2 eV up, which is the classical barrier to capture without light. Any error in HSE06's gap passes into these energies. Stiff modes rule the phonons' mean energy, so the Huang–Rhys factor is a lower bound. This isn't the light of a transition within Ag's own d or f shells, which wasn't calculated. This hybrid's light, as it's calculated here, wasn't checked against measurement.", "Where Ag has a partly filled d or f shell, its levels are less sure, since its starting structures and spins come from semilocal functionals, and a hybrid too can misplace such a shell."], "on DD-RSH-CAM": ["Our DFT code then relaxed the perfect cell and seven of the defect's structures in DD-RSH-CAM, on the same lattice. The perfect cell's atoms hardly moved. The valence-band top is the perfect cell's highest level, moved by DD-RSH-CAM's step from its k-point to the true top, and the gap of 2.0 eV is DD-RSH-CAM's by our DFT code. DD-RSH-CAM's share of exact exchange falls from 100% at short range to 11% at long range, which is the inverse of the crystal's electronic permittivity, and is half way between at 0.3 Å.", "At each structure's end our DFT code searched for a lower electronic state, with the net spin free. The atoms were held in that search, so it can miss a state that is lower only once they have moved. For the states that count it found none more than 0.03 eV lower.", "With r²SCAN, VASP also relaxed the states that are stable or nearly so in a larger supercell, of 128 atoms whose images lie 12.8 Å apart, and corrected them likewise. That changed their energies by +0.08 eV at +2, +0.08 eV at +1, +0.08 eV at 0 and −0.18 eV at −1. In that cell they and the perfect crystal were last relaxed with four k-points in place of one, which by itself changed their energies by up to 0.08 eV. DD-RSH-CAM wasn't run in that cell, and its energies at those charges are given the same changes. A still larger cell might move a level by up to as much again, either way. Any other charge takes the change of the nearest one that was repeated.", "As the Fermi level rises through the gap, the defect's charge goes from +2 to +1, then 0, then −1. (+2/+1) lies 0.06 eV above the valence-band top and 1.89 eV below the conduction-band bottom. (+1/0) lies 0.61 eV above the valence-band top and 1.34 eV below the conduction-band bottom. (0/−1) lies 1.12 eV above the valence-band top and 0.83 eV below the conduction-band bottom.", "Counting from the valence-band top, the study from r²SCAN's energies, in HSE06's gap of 2.0 eV, has (+2/+1) at 0.10 eV; (+1/0) at 0.68 eV; (0/−1) at 1.22 eV. That puts (+2/+1) 1.86 eV, (+1/0) 1.28 eV and (0/−1) 0.74 eV below HSE06's conduction-band bottom. Not all of that study's levels are settled.", "At a charge of −1, with one unpaired electron and 56% of the atoms' spin on two P and one Ag, it has 4 P at 2.24 to 2.27 Å, where B had 4 P at 1.96 Å. At a charge of 0, it has 4 P at 2.26 Å, where B had 4 P at 1.96 Å. At a charge of +1, with one unpaired electron and 58% of the atoms' spin on one Ag and four P, it has 4 P at 2.26 to 2.32 Å, where B had 4 P at 1.96 Å. At a charge of +2, it has 4 P at 2.25 to 2.37 Å, where B had 4 P at 1.96 Å.", "The defect's own relaxation in DD-RSH-CAM gained 0.01 eV at +2, 0.01 eV at +1, 0.01 eV at 0, 0.00 eV at −1 and 0.00 eV at −2.", "At a charge of −1 the defect can capture a hole from the valence-band top, which frees 1.12 eV. The atoms then move, by 0.5 amu^½ Å in mass-weighted distance, and give 0.10 eV to phonons, so the emission peaks at 1.02 eV. By the forces that set off that motion, the phonons' mean energy is 86 meV, and so the Huang–Rhys factor is 1.1. That makes the band 0.21 eV wide at half its height in the cold, and 0.22 eV at 300 K. The two states' parabolas cross 2.7 eV up, which is the classical barrier to capture without light. Any error in DD-RSH-CAM's gap passes into these energies. Stiff modes rule the phonons' mean energy, so the Huang–Rhys factor is a lower bound. This isn't the light of a transition within Ag's own d or f shells, which wasn't calculated. This hybrid's light, as it's calculated here, wasn't checked against measurement.", "Where Ag has a partly filled d or f shell, its levels are less sure, since its starting structures and spins come from semilocal functionals, and a hybrid too can misplace such a shell. That near the valence-band top, and at so high a charge, (+2/+1) may not lie in the gap at all, given the error of the correction for the cell's size."]}, "run_times": ["HSE06 single point, with a search for lower states, in our DFT code, 2 runs (54 atoms): 37 to 46 s each on 8 vCPUs (AMD EPYC).", "HSE06 relaxation, with a search for lower states, in our DFT code, 8 runs (54 atoms): 23 to 525 s each on 8 vCPUs (AMD EPYC, Intel Xeon).", "HSE06 band edges of the host in our DFT code (2 atoms): 7 s on 16 vCPUs (AMD EPYC).", "DD-RSH-CAM single point, with a search for lower states, in our DFT code, 2 runs (54 atoms): 90 to 100 s each on 8 vCPUs (AMD EPYC, Intel Xeon).", "DD-RSH-CAM relaxation, with a search for lower states, in our DFT code, 8 runs (54 atoms): 27 to 584 s each on 8 vCPUs (AMD EPYC, Intel Xeon).", "DD-RSH-CAM band edges of the host in our DFT code (2 atoms): 8 s on 16 vCPUs (AMD EPYC).", "HSE06 single point of a reference in our DFT code, 2 runs (1 to 12 atoms): 9 to 13 s each on 8 vCPUs (AMD EPYC).", "r²SCAN single point, with a search for lower states, in our DFT code, 5 runs (54 atoms): 25 to 104 s each on 8 vCPUs (Intel Xeon).", "r²SCAN single point of a reference in our DFT code, 2 runs (1 to 12 atoms): 5 to 8 s each on 8 vCPUs (AMD EPYC, Intel Xeon).", "G₀W₀ of the host in our DFT code (2 atoms): 7 s on 16 vCPUs (AMD EPYC).", "G₀W₀ of a doped supercell in our DFT code (54 atoms): 29 s on 16 vCPUs (AMD EPYC)."]}